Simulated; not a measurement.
{"formula": "ZrVW", "space_group": "Imma", "property": "Bader charges", "method": {"name": "r²SCAN, with Bader's analysis of the density", "program": "our DFT code", "known_error": "In our tests on over 100 crystals, our DFT code's and VASP's mean charges of an element differed by 0.01 e in the median, and by about 0.3 e at most, in perchlorates, where our DFT code's match a calculation with all the electrons."}, "notes": ["A Bader charge is not an oxidation state: in a salt it's usually smaller, and in an alloy it also counts how the atoms share the space.", "Our own script averages the atoms' charges, and gives any maximum of the density on a bond between two like atoms of a non-metal or metalloid to those atoms.", "Electrons between the atoms, as in an electride, count as an atom's unless the density has a maximum there.", "The values leave out spin–orbit coupling."], "caution": "The crystal's structure or ground state is in some doubt; see the notes after the results.", "values": {"mean_charges_e": {"Zr": 1.31, "V": 0.17, "W": -1.48}, "mean_basin_volumes_Å3": {"Zr": 15.1, "V": 14.0, "W": 23.4}}, "structure": {"cell": {"a": 5.272, "b": 5.334, "c": 7.453}, "sites": [["Zr", "4e", 0, 0.25, 0.625], ["V", "4a", 0, 0, 0], ["W", "4c", 0.25, 0.25, 0.25]], "relaxed_in": "r²SCAN", "starting_structure": "a calculated one from the Materials Project"}, "ground_state": {"method": "r²SCAN", "program": "our DFT code", "energy_above_hull_meV_per_atom": 11, "magnetic_order": "antiferromagnetic", "kind_of_order_is_decided_in_this_method": false}, "notes_on_the_results": {"notes": ["The remaining notes are on the crystal's structure and ground state.", "The magnetic order is undecided, since the lowest states are too close to rank with confidence. DFT often gives a metal weak moments that the real one lacks, so this one's may not be real."]}, "run_times": {"this_property": ["Our DFT code, r²SCAN single point with Bader charges (6 atoms, 10×10×10 k-mesh, spin-polarised): 85 s on 16 vCPUs (AMD EPYC)."]}}